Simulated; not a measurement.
{"formula": "Sm2UN4", "space_group": "Pbam", "property": "orbital make-up of the electronic states", "method": {"name": "r²SCAN, with Löwdin's projections of the states", "program": "our DFT code", "known_error": "In our tests on 61 crystals, our DFT code and VASP agreed within 0.05 eV on a centre and 1 point on a share nine times in ten, but another choice of orbitals often changes a share by 10 to 60% of itself, and typically moves a centre by 0.1 eV, or by 0.3 for an early metal's d and 0.7 for a metal's p."}, "notes": ["Our DFT code projects the states on free atoms' orbitals, made orthogonal by Löwdin's method, and our own script averages over energy, so counts and shares are approximate.", "A shell's centre is the mean energy of the middle 80% of its filled states, over all its element's atoms, and its marks are the means around their 10% and 90% points. Its count includes its share of the bonds, so a formally empty shell has one too.", "What a shell has below the lowest energy that is counted, as in the 2s bands of N, O and F, is left out, so its count can be short.", "Energies are from the valence-band top, and states are counted down to −12 eV. A shell may have gaps between its marks, so its centre is a mean and needn't be a level. Weight in a distant band can pull a mark far out, and the centre too.", "In reality the 5f states of U are much changed by spin–orbit coupling and by correlation, which are left out, so their figures are only a rough guide.", "The shares of the highest filled and the lowest empty state are means over any states that are degenerate with them. Those within 0.3 eV can differ, since a flatter band nearby can outweigh that state.", "The rest of the states lies in shells that aren't named, such as most elements' outer s, or in no orbital, as between the atoms. Most metals' empty p shells aren't projected on, so their neighbours' counts and shares take in part of that weight.", "The d shells of Sm and U are wide enough to take in part of the neighbours' states, so their weight in the filled states can be too high.", "The remaining notes are on the crystal's structure and ground state.", "Sm is calculated as trivalent, with its 4f electrons held in the core, so their moment and levels are left out. Its PAW file is pslibrary's, regenerated with an added f projector that was set by agreement with VASP.", "Sm's empty 4f level may really lie below the conduction band, and narrow the gap.", "In our tests against measurement, r²SCAN bound U₂N₃ too strongly, by 0.12 to 0.15 eV per atom, though it had UN's formation energy right.", "The gap in r²SCAN is typically 20 to 30% too narrow, by our tests.", "With spin–orbit coupling a gap in r²SCAN is usually too narrow, so it needn't be nearer the real one than the gap without.", "The ground state's values with spin–orbit coupling are our DFT code's without it, plus the changes that VASP finds in r²SCAN, since our DFT code can't add it with our PAW files that hold 4f electrons in the core."], "caution": "The crystal's structure or ground state is in some doubt; see the notes after the results.", "values": {"filled_shells": {"Sm 5d": {"electrons_per_atom": 1.5, "centre_eV": -2.44, "lower_mark_eV": -6.9, "upper_mark_eV": -0.9}, "U 6d": {"electrons_per_atom": 1.9, "centre_eV": -3.01, "lower_mark_eV": -4.1, "upper_mark_eV": -1.6}, "U 5f": {"electrons_per_atom": 2.7, "centre_eV": -1.48, "lower_mark_eV": -3.6, "upper_mark_eV": -0.5}, "N 2p": {"electrons_per_atom": 3.9, "centre_eV": -2.11, "lower_mark_eV": -3.6, "upper_mark_eV": -0.8}}, "shares_within_0.3_eV_of_the_valence_band_top_percent": {"N 2p": 61, "U 5f": 27, "Sm 5d": 5, "the rest": 6}, "shares_within_0.3_eV_of_the_conduction_band_bottom_percent": {"U 5f": 78, "Sm 5d": 15, "N 2p": 4, "U 6d": 1, "the rest": 2}, "shares_of_the_highest_filled_state_percent": {"N 2p": 58, "U 5f": 35, "the rest": 7}, "shares_of_the_lowest_empty_state_percent": {"U 5f": 75, "Sm 5d": 19, "N 2p": 4, "the rest": 2}}, "structure": {"cell": {"a": 5.926, "b": 9.869, "c": 3.576}, "sites": [["Sm", "4g", 0.0656, 0.3226, 0], ["U", "2b", 0, 0, 0.5], ["N", "4g", 0.227, 0.0448, 0], ["N", "4h", 0.1399, 0.8097, 0.5]], "relaxed_in": "r²SCAN", "starting_structure": "a calculated one from the Alexandria database"}, "ground_state": {"method": "r²SCAN", "program": "our DFT code", "energy_above_hull_meV_per_atom": 0, "magnetic_order_without_4f_moments": "none"}, "notes_on_the_results": {"notes": ["The remaining notes are on the crystal's structure and ground state.", "The ground state's band edges weren't searched for again with spin–orbit coupling, so its gap with that may be too wide."]}, "run_times": {"this_property": ["Our DFT code, r²SCAN single point with density of states (14 atoms, 105 k-points, 960-point k-mesh for the density of states): 33 s on 16 vCPUs (Intel Xeon)."]}}